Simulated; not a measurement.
{"formula": "TlCuMn2Cl8", "space_group": "P-3", "property": "refractive index and optical absorption", "method": {"name": "r²SCAN+U+rVV10 by independent particles, moved to HSE06's gap, without excitons, local fields, phonons or spin–orbit coupling", "program": "dft", "known_error": "We have no test on magnets, and in our tests on 54 other crystals with direct gaps over 1.2 eV, it missed the refractive index measured below the gap by 3% on average."}, "notes": ["HSE06 can hold up moments and open a false gap in a compound that is really a metal, as many with one d electron or a mixed valence are.", "The onsets share the error of HSE06's gap. In our tests on 44 magnetic insulators of 3d metals, HSE06 missed the measured gap, mostly an edge of absorption, by 0.7 eV on average, and was usually too wide.", "Coordinates of k are in the reciprocal axes of the conventional cell.", "The remaining notes are on the crystal's structure and ground state.", "r²SCAN binds monovalent Cu in halides too weakly against divalent Cu and the metal, by 0.3 to 0.5 eV for each Cu atom in our tests against measurement. So it makes the real CuCl, CuBr and CuI unstable, and halides with less Cu too stable.", "r²SCAN+U+rVV10 can choose the wrong magnetic order, or give one to a crystal that really has none."], "caution": "Some of these results are doubtful; see the notes after them.", "values": {"refractive_index_at_long_wavelengths": 2.84, "electronic_permittivity": 8.09, "refractive_index_at_589_nm": 1.49, "refractive_index_at_589_nm_by_polarisation": {"across c": 1.49, "along c": 1.47}, "birefringence_at_long_wavelengths": 0.306, "birefringence_at_589_nm": 0.018, "abbe_number": null, "onset_of_direct_absorption_at_1_per_μm_eV": 0.94, "onset_above_band_gap_eV": 0.16, "onset_of_direct_absorption_at_10_per_μm_eV": 1.03, "direct_absorption_at_589_nm_per_μm": 10, "efficiency_of_an_ideal_solar_cell_0.5_μm_thick_by_direct_absorption_percent": 23.3}, "structure": {"cell": {"a": 6.21, "c": 8.587}, "sites": [["Tl", "1a", 0, 0, 0], ["Cu", "1b", 0, 0, 0.5], ["Mn", "2d", "1/3", "2/3", 0.2687], ["Cl", "2d", "1/3", "2/3", 0.0027], ["Cl", "6g", -0.0259, 0.2931, 0.3382]], "relaxed_in": "r²SCAN+U+rVV10 (U = 1.7 eV on Mn)", "starting_structure": "a calculated one from the Alexandria database"}, "ground_state": {"method": "r²SCAN+U+rVV10", "program": "dft", "energy_above_hull_meV_per_atom": 110, "magnetic_order": "ferrimagnetic"}, "notes_on_the_results": {"notes": ["Every transition is moved up by 0.56 eV, which makes the least direct gap 0.90 eV, as in HSE06. The band gap in HSE06 is 0.77 eV, and without phonons nothing is absorbed between the two.", "The transition across r²SCAN+U+rVV10's least direct gap, at a point near k = (0.18, 0.31, 0.38), is forbidden or nearly so: its Kane energy 2|p|²/m is under 0.01 eV. No transition at that point up to 3.0 eV higher has a mean Kane energy of 1 eV.", "The polarisations' onsets lie close together: their spread, from where one reaches 1 per μm to where all do, is 0.02 eV.", "Up to 8 eV, the mean ε₂, smoothed by 0.1 eV, has peaks of 17 at 1.2 eV, 2.0 at 2.8 eV, 3.4 at 5.9 eV and 4.4 at 7.1 eV.", "Light of 589 nm lies above the direct gap, so the index there is the real part of a complex one, which we haven't tested and which can change fast with the wavelength. The mean index rises by 0.5050 from 656 to 486 nm, for an Abbe number of 1.0, which doesn't count, since the crystal absorbs at or near those wavelengths.", "Sunlight (AM1.5G) offers 56.1 mA/cm² above the band gap of 0.77 eV, of which a film 500 nm thick on a mirror, with no reflection at its front, absorbs 51.5 by direct transitions. With only the radiative loss of a perfect absorber with that gap, a film's efficiency would be 23.3%. That is as uncertain as the absorption near the edge.", "The shift exceeds the gap that it corrects, so the strength of the absorption near the edge is uncertain. Where that absorption is strong, the index is uncertain too, even at long wavelengths. In a magnet one shift for all transitions is crude, and those within an ion's own shell, which colour many such crystals, are missing. If p, d or f levels of Tl form a band edge, spin–orbit coupling mixes them, which can brighten a weak or forbidden transition, though not one that parity forbids.", "The remaining notes are on the crystal's structure and ground state.", "The crystal has moments on Cu, which has no U, and in our tests on such compounds so narrow a gap in r²SCAN+U+rVV10 was typically a seventh of HSE06's."]}, "run_times": {"this_property": ["HSE06 single point with band energies, 3 runs (12 atoms, 24 k-points, spin-polarised): from 52 s to 83 s (both of those: bands at 4 k-points) on 16 vCPUs (Intel Xeon), summing to 3.3 min.", "PBEsol+U single point, 6 runs (12 atoms, 12 k-points, spin-polarised): 9 to 17 s each on 4 vCPUs (Intel Xeon), summing to 85 s.", "PBEsol+U search for the lowest filling of the orbitals (12 atoms, 12 k-points, spin-polarised, light settings): 12 s on 4 vCPUs (Intel Xeon).", "r²SCAN+U+rVV10 single point with independent-particle optics (12 atoms, 144 k-points, 127 bands, k·p interpolation between the k-points, spin-polarised): 26 s on 16 vCPUs (AMD EPYC).", "r²SCAN+U+rVV10 single point with independent-particle optics (12 atoms, 144 k-points, 1 k-point for the optics, 26 empty bands, spin-polarised): 34 s on 16 vCPUs (Intel Xeon).", "Together these used 75 vCPU-minutes."]}}